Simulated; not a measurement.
{"formula": "ZnTe", "space_group": "F-43m", "property": "infrared spectrum", "method": {"name": "r²SCAN+rVV10, from the harmonic vibrations at Γ and the Born charges, with the response to a field in r²SCAN", "program": "dft", "known_error": "In our tests of r²SCAN on 200 measured infrared and Raman lines of 41 crystals, half of the frequencies were within 1.6% and nine in ten within 7%, soft ones worst, but no intensity was compared with a measurement."}, "notes": ["By symmetry, the optical modes are T2, seen in both Raman and infrared spectra.", "The lines are at their harmonic, transverse frequencies. Stability away from Γ wasn't calculated. Intensities are areas, averaged over directions and for a mole of the formula as it's written. A relative one has the largest as 100. Only the main shares of the kinetic energy are given.", "The values leave out spin–orbit coupling.", "The remaining notes are on the crystal's structure and ground state.", "The gap in r²SCAN+rVV10 is typically 20 to 30% too narrow, by our tests.", "With spin–orbit coupling a gap in r²SCAN+rVV10 is usually too narrow, so it needn't be nearer the real one than the gap without."], "values": {"infrared_active_lines": 1, "strongest_line_cm-1": 181, "its_intensity_km_per_mol": 271, "total_intensity_km_per_mol": 271, "highest_polar_longitudinal_frequency_cm-1": 207, "lines": [{"frequency_cm-1": 181, "symmetry": "T2", "relative_intensity": 100, "raman_active": true, "kinetic_energy": "Zn 66%, Te 34%"}]}, "measured": ["The measured highest zone-centre phonon that isn't an LO mode is 177 cm⁻¹, at room temperature, by inelastic neutron scattering, on a composite of 16 twinned crystals (Vagelatos et al., The Journal of Chemical Physics, 1974).", "A measured frequency includes anharmonicity, which a harmonic one leaves out, and a mode that the measurement doesn't see can lie higher.", "Measured: zone-centre LO phonon 206 cm⁻¹ (zincblende, single crystal, 298 K, Raman scattering).", "Measured: zone-centre LO phonon 205 cm⁻¹ (zincblende, 300 K).", "Measured: zone-centre LO phonon 210 cm⁻¹ (low temperature, from phonon peak separation, cathodoluminescence phonon replicas)."], "structure": {"cell": {"a": 6.082}, "sites": [["Zn", "4a", 0, 0, 0], ["Te", "4c", 0.25, 0.25, 0.25]], "relaxed_in": "r²SCAN+rVV10", "starting_structure": "a measured one from the Crystallography Open Database"}, "ground_state": {"method": "r²SCAN+rVV10", "program": "dft", "energy_above_hull_meV_per_atom": 0, "magnetic_order": "none"}, "notes_on_the_results": {"notes": ["The measured lines, matched by symmetry and order, are as quoted by Mina et al. (arXiv:2610.40157).", "The Born charges, as means over directions and each element's atoms, are 2.00 for Zn and −2.00 for Te. A flat surface's strongest phonon polariton, at which the permittivity is −1, lies at 205 cm⁻¹."]}, "run_times": {"this_property": ["r²SCAN+rVV10 finite-difference Γ-point phonons with their ground state (2 atoms, 7×7×7 k-mesh): 22 s on 4 vCPUs (Intel Xeon).", "r²SCAN DFPT permittivity and Born charges with their ground state (2 atoms, 7×7×7 k-mesh, 8×8×8 k-mesh for the field's response in a reduced basis): 26 s on 4 vCPUs (Intel Xeon).", "Together these used 3.2 vCPU-minutes."]}}